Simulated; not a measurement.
{"formula": "Ti2VCu", "space_group": "P4/mmm", "property": "orbital make-up of the electronic states", "method": {"name": "r²SCAN, with Löwdin's projections of the states", "program": "our DFT code", "known_error": "In our tests on 61 crystals, our DFT code and VASP agreed within 0.05 eV on a centre and 1 point on a share nine times in ten, but another choice of orbitals often changes a share by 10 to 60% of itself, and typically moves a centre by 0.1 eV, or by 0.3 for an early metal's d and 0.7 for a metal's p."}, "notes": ["Our DFT code projects the states on free atoms' orbitals, made orthogonal by Löwdin's method, and our own script averages over energy, so counts and shares are approximate.", "A shell's centre is the mean energy of the middle 80% of its filled states, over all its element's atoms, and its marks are the means around their 10% and 90% points. Its count includes its share of the bonds, so a formally empty shell has one too.", "Energies are from the Fermi level, and states are counted down to −12 eV, or −17 for Ti 3d and V 3d. A shell may have gaps between its marks, so its centre is a mean and needn't be a level. Weight in a distant band can pull a mark far out, and the centre too.", "Densities of states are of both spins, and are converged to about 5%, except beside narrow peaks and in dips. Those at the Fermi level are averaged over about 0.1 eV, so beside a steep edge they take in its tail.", "The rest of the states lies in shells that aren't named, such as most elements' outer s, or in no orbital, as between the atoms. Most metals' empty p shells aren't projected on, so their neighbours' counts and shares take in part of that weight.", "The remaining notes are on the crystal's structure and ground state.", "A non-collinear magnetic order, of which none was calculated, may be lower.", "r²SCAN can give a metal moments that are too large, or that the real one lacks, and can choose the wrong order."], "caution": "The crystal's structure or ground state is in some doubt; see the notes after the results.", "structure": {"cell": {"a": 3.163, "c": 6.044}, "sites": [["Ti", "2g", 0, 0, 0.2573], ["V", "1c", 0.5, 0.5, 0], ["Cu", "1d", 0.5, 0.5, 0.5]], "relaxed_in": "r²SCAN", "starting_structure": "a calculated one from the Alexandria database"}, "values": {"filled_shells": {"Ti 3d": {"electrons_per_atom": 3.0, "centre_eV": -1.59, "lower_mark_eV": -3.8, "upper_mark_eV": -0.2}, "V 3d": {"electrons_per_atom": 3.9, "centre_eV": -1.7, "lower_mark_eV": -2.9, "upper_mark_eV": -0.7}, "Cu 3d": {"electrons_per_atom": 9.6, "centre_eV": -3.53, "lower_mark_eV": -4.1, "upper_mark_eV": -2.5}}, "states_at_the_fermi_level_per_eV_per_atom": 0.75, "mean_states_per_eV_per_atom_in_ranges_from_the_fermi_level": {"−1.5 to 0 eV": 0.93, "−0.3 to 0 eV": 1.06, "0 to 0.3 eV": 1.07, "0 to 1.5 eV": 1.05}, "shares_at_the_fermi_level_percent": {"Ti 3d": 60, "V 3d": 15, "Cu 3d": 6, "the rest": 19}, "states_at_the_fermi_level_per_eV_per_atom_of_its_element": {"Ti 3d": 0.9, "V 3d": 0.46, "Cu 3d": 0.19}}, "ground_state": {"method": "r²SCAN", "program": "our DFT code", "energy_above_hull_meV_per_atom": 38, "magnetic_order": "ferrimagnetic", "kind_of_order_is_decided_in_this_method": false}, "notes_on_the_results": {"notes": ["Within 1.5 eV of the Fermi level the density of states, per eV and atom and averaged over about 0.1 eV, is highest (1.41) at the upper end of that range. Within 1.5 eV of the Fermi level it is lowest (0.62) at −0.85 eV.", "The remaining notes are on the crystal's structure and ground state.", "The magnetic order is undecided, since the lowest states are too close to rank with confidence.", "Against the structure on which the magnetic orders were first compared, the lowest one's relaxation strains the crystal by up to 1.3% and shifts atoms by up to 0.05 Å."]}, "run_times": {"this_property": ["Our DFT code, r²SCAN single point with density of states (8 atoms, 384 k-points, 2,475-point k-mesh for the density of states, spin-polarised): 43 s on 16 vCPUs (AMD EPYC)."]}}